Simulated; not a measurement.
{"formula": "Mg8PtGe2", "space_group": "C2/m", "property": "orbital make-up of the electronic states", "method": {"name": "r²SCAN, with Löwdin's projections of the states", "program": "our DFT code", "known_error": "In our tests on 61 crystals, our DFT code and VASP agreed within 0.05 eV on a centre and 1 point on a share nine times in ten, but another choice of orbitals often changes a share by 10 to 60% of itself, and typically moves a centre by 0.1 eV, or by 0.3 for an early metal's d and 0.7 for a metal's p."}, "notes": ["Our DFT code projects the states on free atoms' orbitals, made orthogonal by Löwdin's method, and our own script averages over energy, so counts and shares are approximate.", "A shell's centre is the mean energy of the middle 80% of its filled states, over all its element's atoms, and its marks are the means around their 10% and 90% points. Its count includes its share of the bonds, so a formally empty shell has one too.", "Energies are from the Fermi level, and states are counted down to −12 eV, or −17 for Ge 4s and Ge 4p. A shell may have gaps between its marks, so its centre is a mean and needn't be a level. Weight in a distant band can pull a mark far out, and the centre too.", "Densities of states are of both spins, and are converged to about 5%, except beside narrow peaks and in dips. Those at the Fermi level are averaged over about 0.1 eV, so beside a steep edge they take in its tail.", "These states are calculated without spin–orbit coupling, which would split Pt 5d."], "caution": "Some of these results are doubtful; see the notes after them.", "structure": {"cell": {"a": 15.855, "b": 4.461, "c": 6.631, "beta": 113.12}, "sites": [["Mg", "4i", 0.0915, 0, 0.4369], ["Mg", "4i", 0.1614, 0, 0.9432], ["Mg", "4i", 0.3114, 0, 0.719], ["Mg", "4i", 0.4728, 0, 0.1959], ["Pt", "2a", 0, 0, 0], ["Ge", "4i", 0.3208, 0, 0.3165]], "relaxed_in": "r²SCAN", "starting_structure": "a calculated one from the Alexandria database"}, "values": {"filled_shells": {"Pt 5d": {"electrons_per_atom": 9.5, "centre_eV": -3.66, "lower_mark_eV": -4.3, "upper_mark_eV": -2.7}, "Ge 4s": {"electrons_per_atom": 1.8, "centre_eV": -8.85, "lower_mark_eV": -10.0, "upper_mark_eV": -4.0}, "Ge 4p": {"electrons_per_atom": 4.5, "centre_eV": -2.97, "lower_mark_eV": -5.2, "upper_mark_eV": -1.0}}, "states_at_the_fermi_level_per_eV_per_atom": 0.2, "mean_states_per_eV_per_atom_in_ranges_from_the_fermi_level": {"−1.5 to 0 eV": 0.27, "−0.3 to 0 eV": 0.2, "0 to 0.3 eV": 0.22, "0 to 1.5 eV": 0.34}, "shares_at_the_fermi_level_percent": {"Ge 4p": 16, "Pt 5d": 5, "Ge 4s": 2, "the rest": 77}, "states_at_the_fermi_level_per_eV_per_atom_of_its_element": {"Pt 5d": 0.12, "Ge 4s": 0.021, "Ge 4p": 0.18}}, "ground_state": {"method": "r²SCAN", "program": "our DFT code", "energy_above_hull_meV_per_atom": 96, "magnetic_order": "none"}, "notes_on_the_results": {"notes": ["Within 1.5 eV of the Fermi level the density of states, per eV and atom and averaged over about 0.1 eV, is highest (0.42) at +1.00 eV. Within 1.5 eV of the Fermi level it is lowest (0.19) at −0.25 eV.", "The rest of the states lies in shells that aren't named, such as most elements' outer s, or in no orbital, as between the atoms. At the Fermi level it is so large that the named shells are a poor description. Most metals' empty p shells aren't projected on, so their neighbours' counts and shares take in part of that weight."]}, "run_times": {"this_property": ["Our DFT code, r²SCAN single point with density of states (11 atoms, 384 k-points, 2,816-point k-mesh for the density of states): 63 s on 16 vCPUs (AMD EPYC)."]}}